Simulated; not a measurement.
{"formula": "MgFeRh2", "space_group": "Fm-3m", "property": "plasma frequency and Fermi velocity", "method": {"name": "r²SCAN", "program": "The DFT code and BoltzTraP2 26.3.1", "known_error": "In our tests on 28 metals, its plasma frequencies missed the measured ones by 13% in the median and were mostly too high, most of all in the magnets Fe and FeSn, at 1.7 and 2.6 times the measured."}, "notes": ["BoltzTraP2 interpolated the bands from 752 irreducible k-points. The sums over the Fermi surface are at 300 K, without spin–orbit coupling. The plasma frequency is Drude's, unscreened. All electrons are taken to have one mean free path λ, which isn't calculated. Correlations that make electrons heavier are left out.", "These are the figures of the magnetic order that is given, and can change much with that order.", "The remaining notes are on the crystal's structure and ground state.", "r²SCAN puts the magnetic metals Cr, Fe and Co too low in energy beside many of their compounds, so one that has been made can seem unstable, most of all where that element is among its competing phases.", "r²SCAN can give a metal moments that are too large, or that the real one lacks, and can choose the wrong order."], "structure": {"cell": {"a": 6.053}, "sites": [["Mg", "4a", 0, 0, 0], ["Fe", "4b", 0.5, 0.5, 0.5], ["Rh", "8c", 0.25, 0.25, 0.25]], "relaxed_in": "r²SCAN", "starting_structure": "a calculated one from the Open Quantum Materials Database"}, "values": {"plasma_frequency_eV": 4.95, "rms_fermi_velocity_1e5_m_per_s": 5.37, "resistivity_times_mean_free_path_1e-16_ohm_m2": 12.9, "spin_polarisation_of_current_percent": 49}, "ground_state": {"method": "r²SCAN", "program": "dft", "energy_above_hull_meV_per_atom": 14, "magnetic_order": "ferromagnetic"}, "notes_on_the_results": {"notes": ["The mean plasma frequency is 4.28 eV for the majority spin and 2.49 eV for the minority spin, which add in squares. In these sums the two spins have 0.23 and 0.23 states per eV and atom, with root-mean-square velocities of 6.56 and 3.82 × 10⁵ m/s. With one relaxation time, the current's spin polarisation is 49%, in favour of the majority spin.", "The remaining notes are on the crystal's structure and ground state.", "The crystal lies 14 meV per atom above another structure of this formula, one from OQMD in space group P4/mmm."]}, "run_times": {"this_property": ["r²SCAN single point with band energies, 6 runs (4 atoms, 16×16×16 k-mesh, spin-polarised): from 9 s (bands at 56 k-points) to 14 s (bands at 320 k-points) on 4 vCPUs (AMD EPYC), summing to 71 s.", "r²SCAN single point with band energies (4 atoms, 16×16×16 k-mesh, bands at 752 k-points, spin-polarised): 10 s on 16 vCPUs (AMD EPYC).", "BoltzTraP2, band interpolation and Boltzmann transport, 4 runs (4 atoms, 6 bands): from 12 s (120 irreducible k-points) to 28 s (752 irreducible k-points) on 4 vCPUs (AMD EPYC), summing to 74 s.", "Together these used 12 vCPU-minutes."]}}